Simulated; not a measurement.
{"formula": "Ag2CdSiTeSe3", "space_group": "Cm", "property": "quasiparticle band gap", "method": {"name": "G₀W₀ from r²SCAN with the DFT code's correction for the incomplete basis, without phonons or spin–orbit coupling, but for the values that name the coupling", "program": "The DFT code, with the basis correction from", "known_error": "In our tests on 29 compounds of Ag, G₀W₀ from r²SCAN with the basis correction and the self-energy's diagonal alone missed 16 measured band gaps by 0.2 eV on average (by 7% in the median) and by 0.4 at worst, and was too wide in 4 and too narrow in 12. It lay from 0.27 eV below to 0.70 eV above the 13 measured optical gaps, which excitons can lower, and differed from them by 9% in the median. Spin–orbit coupling was included in those tests."}, "notes": ["For the gap with spin–orbit coupling, each band edge is moved as the coupling moves it in r²SCAN.", "Coordinates of k are in the reciprocal axes of the conventional cell."], "caution": "Some of these results are doubtful; see the notes after them.", "values": {"band_gap_eV": 1.43, "gap_type": "indirect, but nearly direct", "valence_top_at": "near k = (0.85, 0, −0.23)", "conduction_bottom_at": "Γ", "least_direct_gap_eV": 1.48, "least_direct_gap_at": "Γ", "numerical_error_eV": 0.25, "quasiparticle_weight_at_valence_top": 0.76, "quasiparticle_weight_at_conduction_bottom": 0.79, "gap_between_the_same_states_in_r²SCAN_eV": 0.7, "gap_between_the_same_states_with_bare_exchange_eV": 6.6, "band_gap_with_spin_orbit_eV": 1.43, "gap_type_with_spin_orbit": "direct, or nearly so", "valence_top_with_spin_orbit_at": "Γ", "least_direct_gap_with_spin_orbit_eV": 1.43}, "structure": {"cell": {"a": 8.453, "b": 8.272, "c": 7.328, "beta": 124.04}, "sites": [["Ag", "4b", 0, 0.2284, 0], ["Cd", "2a", 0.4725, 0, 0.4823], ["Si", "2a", 0.965, 0, 0.4795], ["Te", "2a", 0.3234, 0, 0.7419], ["Se", "2a", 0.8543, 0, 0.7006], ["Se", "4b", 0.3675, 0.2787, 0.2518]], "relaxed_in": "r²SCAN+rVV10", "starting_structure": "a calculated one from the Open Quantum Materials Database"}, "ground_state": {"method": "r²SCAN+rVV10", "program": "dft", "energy_above_hull_meV_per_atom": 62, "band_gap_eV": 0.67, "band_gap_with_spin_orbit_eV": 0.66, "magnetic_order": "none"}, "notes_on_the_results": {"notes": ["G₀W₀ starts from r²SCAN without rVV10, whose gap on this structure is 0.70 eV.", "Other k-points, in another valley or along a flat band, lie so near an edge in energy that whether the gap is direct is too close to tell. Taken at face value, the valence band is 0.04 eV lower at the zone-boundary point k = (0, 1, 0) than at a point near k = (0.85, 0, −0.23).", "On 72 k-points, with the screening and the empty bands cut off at 100 eV, G₀W₀'s gap is an unconverged 1.23 eV between the final edge states. Extrapolating the mesh, from 32 and 72 points, changes that by +0.04 eV. The DFT code's own correction for the incomplete basis, taken from two further runs on that finer mesh, one without it and one with it and with the program's own choice of bands and screening cutoff, changes it by +0.16 eV. An edge lies between the mesh's points, where the correction is interpolated. The numerical error is about ±0.25 eV, mostly from the basis. The basis's share of that error isn't measured for this crystal, but is taken as 40% of the correction, and at least 0.25 eV.", "The compact d levels of Ag converge very slowly with the basis in GW, so where they form a band edge, the gap rests on the DFT code's correction for that basis, and may be off by a few tenths of an eV.", "Spin–orbit coupling changes r²SCAN's gap by under 0.02 eV.", "As is usual, this G₀W₀ takes only the self-energy's diagonal, and linearises the quasiparticle equation. The weights Z are from the runs without the basis correction.", "The DFT code gives the quasiparticle levels and their correction for the basis, and our own scripts extrapolate them in k-points and interpolate them onto a denser mesh of k-points."]}, "run_times": {"this_property": ["G₀W₀@r²SCAN quasiparticle energies with their ground state (8 atoms, 32 k-points, 545 bands, 100 eV screening cutoff): 22 s on 16 vCPUs (AMD EPYC).", "G₀W₀@r²SCAN quasiparticle energies with their ground state (8 atoms, 72 k-points, 545 bands, 100 eV screening cutoff): 32 s on 60 vCPUs (AMD EPYC).", "r²SCAN+rVV10 single point with band energies, 2 runs (8 atoms, 120 k-points): 30 s (bands at 30 k-points) and 46 s (bands at 2 k-points) on 4 vCPUs.", "G₀W₀@r²SCAN quasiparticle energies without the basis correction, with their ground state (8 atoms, 72 k-points, 545 bands, 100 eV screening cutoff): 4.7 min on 4 vCPUs (Intel Xeon).", "G₀W₀@r²SCAN quasiparticle energies with the basis correction, with their ground state (8 atoms, 72 k-points, 345 bands, 100 eV screening cutoff): 3.7 min on 4 vCPUs (Intel Xeon).", "r²SCAN single point, 2 runs (8 atoms): 11 s (45 k-points) and 22 s (180 k-points) on 4 vCPUs (AMD EPYC).", "r²SCAN single point with band energies (8 atoms, 120 k-points, bands at 195 k-points): 22 s on 16 vCPUs (AMD EPYC).", "r²SCAN single point with band energies, 2 runs (8 atoms, 120 k-points, bands at 15 k-points): 28 to 32 s each on 4 vCPUs (Intel Xeon).", "r²SCAN+SOC single point with band energies (8 atoms, 75 k-points, with a search for the band edges over many further k-points): 14 s on 16 vCPUs (AMD EPYC).", "r²SCAN single point with band energies (8 atoms, 120 k-points, bands at 2 k-points): 19 s on 4 vCPUs (Intel Xeon 6975P-C).", "Together these used 94 vCPU-minutes."]}}